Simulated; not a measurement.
{"formula": "Nb6InSn", "space_group": "Amm2", "property": "orbital make-up of the electronic states", "method": {"name": "r²SCAN, with Löwdin's projections of the states", "program": "our DFT code", "known_error": "In our tests on 61 crystals, our DFT code and VASP agreed within 0.05 eV on a centre and 1 point on a share nine times in ten, but another choice of orbitals often changes a share by 10 to 60% of itself, and typically moves a centre by 0.1 eV, or by 0.3 for an early metal's d and 0.7 for a metal's p."}, "notes": ["Our DFT code projects the states on free atoms' orbitals, made orthogonal by Löwdin's method, and our own script averages over energy, so counts and shares are approximate.", "A shell's centre is the mean energy of the middle 80% of its filled states, over all its element's atoms, and its marks are the means around their 10% and 90% points. Its count includes its share of the bonds, so a formally empty shell has one too.", "Energies are from the Fermi level, and states are counted down to −17 eV. A shell may have gaps between its marks, so its centre is a mean and needn't be a level. Weight in a distant band can pull a mark far out, and the centre too.", "Densities of states are of both spins, and are converged to about 5%, except beside narrow peaks and in dips. Those at the Fermi level are averaged over about 0.1 eV, so beside a steep edge they take in its tail.", "The rest of the states lies in shells that aren't named, such as most elements' outer s, or in no orbital, as between the atoms. Most metals' empty p shells aren't projected on, so their neighbours' counts and shares take in part of that weight.", "These states are calculated without spin–orbit coupling, which would split In 5p and Sn 5p."], "structure": {"cell": {"a": 4.817, "b": 6.348, "c": 9.809}, "sites": [["Nb", "2a", 0, 0, 0], ["Nb", "2b", 0.5, 0, 0.2649], ["Nb", "4d", 0, 0.2452, 0.2372], ["Nb", "4e", 0.5, 0.2475, 0.0292], ["In", "2a", 0, 0, 0.4819], ["Sn", "2b", 0.5, 0, 0.7844]], "relaxed_in": "r²SCAN", "starting_structure": "a calculated one from the Alexandria database"}, "values": {"filled_shells": {"Nb 4d": {"electrons_per_atom": 4.3, "centre_eV": -1.9, "lower_mark_eV": -4.1, "upper_mark_eV": -0.5}, "In 5s": {"electrons_per_atom": 1.0, "centre_eV": -6.57, "lower_mark_eV": -7.2, "upper_mark_eV": -3.5}, "In 5p": {"electrons_per_atom": 2.4, "centre_eV": -2.63, "lower_mark_eV": -4.7, "upper_mark_eV": -0.6}, "Sn 5s": {"electrons_per_atom": 1.2, "centre_eV": -8.47, "lower_mark_eV": -9.1, "upper_mark_eV": -5.2}, "Sn 5p": {"electrons_per_atom": 2.9, "centre_eV": -3.29, "lower_mark_eV": -4.9, "upper_mark_eV": -1.1}}, "states_at_the_fermi_level_per_eV_per_atom": 0.72, "mean_states_per_eV_per_atom_in_ranges_from_the_fermi_level": {"−1.5 to 0 eV": 1.01, "−0.3 to 0 eV": 0.63, "0 to 0.3 eV": 0.66, "0 to 1.5 eV": 0.7}, "shares_at_the_fermi_level_percent": {"Nb 4d": 84, "In 5p": 6, "Sn 5p": 3, "the rest": 7}, "states_at_the_fermi_level_per_eV_per_atom_of_its_element": {"Nb 4d": 0.81, "In 5s": 0.018, "In 5p": 0.33, "Sn 5s": 0.016, "Sn 5p": 0.19}}, "ground_state": {"method": "r²SCAN", "program": "our DFT code", "energy_above_hull_meV_per_atom": 21, "magnetic_order": "none"}, "notes_on_the_results": {"notes": ["Within 1.5 eV of the Fermi level the density of states, per eV and atom and averaged over about 0.1 eV, is highest (1.62) at −1.20 eV. It stays above half of that from −1.93 to −0.93 eV, which reaches beyond those 1.5 eV. Within 1.5 eV of the Fermi level it is lowest (0.43) at +0.30 eV."]}, "run_times": {"this_property": ["Our DFT code, r²SCAN single point with density of states (8 atoms, 392 k-points, 2,366-point k-mesh for the density of states): 77 s on 16 vCPUs (Intel Xeon)."]}}